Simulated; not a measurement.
{"formula": "GeO2", "space_group": "Ama2", "property": "spin–orbit splittings at the band edges", "method": {"name": "r²SCAN with spin–orbit coupling", "program": "dft", "known_error": "In our tests on 11 semiconductors with no atom heavier than tellurium, r²SCAN's split-off energies were typically 5% under the measured ones (in Carrier and Wei, arXiv:cond-mat/0403409), while its gaps are usually too narrow, and its spin splittings have had only one test against measurement (Sakano et al., arXiv:1205.3005)."}, "notes": ["The bands, and so the gap, were made self-consistent with spin–orbit coupling, with no atom moved.", "Coordinates of k are in the reciprocal axes of the conventional cell.", "The remaining notes are on the crystal's structure and ground state.", "The gap in r²SCAN is typically 20 to 30% too narrow, by our tests."], "structure": {"cell": {"a": 8.597, "b": 8.957, "c": 5.077}, "sites": [["Ge", "8c", 0.0637, 0.1642, 0], ["O", "4a", 0, 0, 0.1516], ["O", "4b", 0.25, 0.1524, 0.8664], ["O", "8c", 0.0639, 0.3032, 0.2396]], "relaxed_in": "r²SCAN", "starting_structure": "a calculated one from the Alexandria database"}, "values": {"r²SCAN_gap_without_the_coupling_eV": 4.48, "r²SCAN_gap_with_the_coupling_eV": 4.48, "valence_top_at": "zone-boundary point k = (0, 1, 0)", "conduction_bottom_at": "Γ", "valence_spin_splitting_meV": 0, "valence_spin_splitting_coefficient_α_eV_Å": "under 0.05", "conduction_spin_splitting_meV": 0, "conduction_spin_splitting_coefficient_α_eV_Å": "under 0.05"}, "measured": ["Measured on GeO2 (rutile, P42/mnm): band gap 4.68 eV.", "Measured on GeO2 (rutile, P42/mnm): band gap 4.6 eV (single crystal, spectroscopic ellipsometry).", "Measured on GeO2 (amorphous): optical gap 5.63 eV."], "ground_state": {"method": "r²SCAN", "program": "dft", "energy_above_hull_meV_per_atom": 80, "magnetic_order": "none"}, "notes_on_the_results": {"notes": ["Without the coupling, neither edge is a threefold level that lies clear of the other bands, so no split-off energy is given.", "Spins at the valence edge: the band's two branches lie within 1 meV of each other. Near the zone-boundary point k = (0, 1, 0) they have no splitting that is linear in k, or one with a coefficient under 0.05 eV Å.", "Spins at the conduction edge: the band's two branches lie within 1 meV of each other. Near Γ they have no splitting that is linear in k, or one with a coefficient under 0.05 eV Å.", "The remaining notes are on the crystal's structure and ground state.", "The crystal lies 80 meV per atom above another structure of this formula, one from the Materials Project in space group P4_2/mnm."]}, "run_times": {"this_property": ["r²SCAN+SOC single point with band energies (12 atoms, 48 k-points, with a search for the band edges over many further k-points): 32 s on 16 vCPUs (AMD EPYC)."]}}